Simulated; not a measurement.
{"formula": "Y3ScS6", "space_group": "R-3", "property": "effective masses", "method": {"name": "r²SCAN without spin–orbit coupling or phonons, as the bare bands' conductivity masses, averaged over each edge's carriers at 300 K", "program": "The DFT code and BoltzTraP2 26.3.1", "known_error": "In our tests against HSE06 with spin–orbit coupling, r²SCAN's mean masses were 8% off for the electrons of 12 semiconductors and 13% off for the holes of nine, which were mostly too light."}, "notes": ["A carrier's mass is the harmonic mean over directions.", "The distance to the next band is the least at one k-point, among the states within 0.1 eV of the edge.", "Spin–orbit coupling splits a degenerate valence top, and can make the holes' density-of-states mass lighter.", "Coordinates of k are in the reciprocal axes of the conventional cell.", "The remaining notes are on the crystal's structure and ground state.", "The gap in r²SCAN is typically 20 to 30% too narrow, by our tests."], "caution": "The crystal's structure or ground state is in some doubt; see the notes after the results.", "structure": {"cell": {"a": 11.283, "c": 13.362}, "sites": [["Y", "18f", 0.0504, 0.2712, 0.2008], ["Sc", "3a", 0, 0, 0], ["Sc", "3b", 0, 0, 0.5], ["S", "18f", 0.0208, 0.2049, 0.398], ["S", "18f", 0.0309, 0.1912, 0.882]], "relaxed_in": "r²SCAN", "starting_structure": "a calculated one from the Alexandria database"}, "values": {"electron_mass_mₑ": 2.3, "electron_masses_by_direction_mₑ": {"in the ab plane": 2.9, "along c": 1.6}, "electron_density_of_states_mass_mₑ": 6.9, "effective_density_of_conduction_states_at_300_K_per_cm3": 4.6e+20, "conduction_bottom_at": "near k = (0.55, −0.29, 0.12)", "distance_to_the_next_conduction_band_eV": 0.0, "hole_mass_mₑ": 1.2, "hole_masses_by_direction_mₑ": {"in the ab plane": 1.1, "along c": 1.4}, "hole_density_of_states_mass_mₑ": 1.9, "effective_density_of_valence_states_at_300_K_per_cm3": 6.7e+19, "valence_top_at": "Γ", "distance_to_the_next_valence_band_eV": 0.0}, "ground_state": {"method": "r²SCAN", "program": "dft", "energy_above_hull_meV_per_atom": 19, "magnetic_order": "none"}, "notes_on_the_results": {"notes": ["Two bands meet at the valence top, to within 5 meV.", "The remaining notes are on the crystal's structure and ground state.", "Another structure of this formula, one built by analogy with a form of Er₃ScS₆, in space group P2_1/m, lies 7 meV per atom below the crystal."]}, "run_times": {"this_property": ["r²SCAN single point with band energies, 6 runs (20 atoms, 3×3×3 k-mesh): from 9 s (bands at 20 k-points) to 40 s (bands at 320 k-points) on 16 vCPUs (AMD EPYC), summing to 2.5 min.", "r²SCAN single point with band energies (20 atoms, 3×3×3 k-mesh, bands at 1 k-point): 9 s on 4 vCPUs (AMD EPYC).", "BoltzTraP2, band interpolation and Boltzmann transport (20 atoms, 11 bands, 581 irreducible k-points): 20 s on 4 vCPUs (AMD EPYC).", "Together these used 42 vCPU-minutes."]}}